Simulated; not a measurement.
{"formula": "Li3BaSb2", "space_group": "C2/m", "property": "relaxed structure and formation energy", "method": {"name": "r²SCAN+rVV10", "program": "dft"}, "notes": ["A learned potential took the relaxation's first steps, and DFT finished it. No distortion of lower symmetry was looked for, except any that an order of spins or orbitals brings, so the crystal may be unstable against one.", "The values with spin–orbit coupling rest on a further run, with no atom moved. All the others leave it out.", "The hull is built from a list of measured and predicted phases of these elements, in the same method. Most of those were relaxed by a learned potential and then loosely by DFT, which in a few left the potential's cell as it was.", "A label such as Li1 counts that element's sites, in the structure's order.", "The formation energy is relative to bcc Li, bcc Ba and rhombohedral Sb.", "Our list of phases has no other structure of this formula, so none was compared."], "caution": "Some of these results are doubtful; see the notes after them.", "values": {"formation_energy_eV_per_atom": -0.916, "energy_above_hull_meV_per_atom": 18, "cohesive_energy_eV_per_atom": 3.03, "band_gap_eV": 0.23, "gap_is_direct": false, "least_direct_gap_eV": 0.71, "density_g_per_cm3": 4.33, "volume_Å3_per_atom": 25.66, "magnetic_order": "none", "formation_energy_with_spin_orbit_eV_per_atom": -0.917, "band_gap_with_spin_orbit_eV": 0.19, "least_direct_gap_with_spin_orbit_eV": 0.66, "dimensions_of_bonding": 3, "is_polar": false, "nearest_neighbours_Å": {"Li–Sb": 2.74, "Ba–Sb": 3.58}, "neighbours": {"Li1": "4 Sb (2 at 2.77, 1 at 2.83 and 1 at 3.43 Å), 7 Li at 2.93 to 3.52 Å and 2 Ba at 3.62 and 3.70 Å", "Li2": "4 Sb (1 at 2.80, 1 at 2.87 and 2 at 3.00 Å), 5 Li (1 at 2.84, 2 at 3.09 and 2 at 3.44 Å) and 3 Ba (1 at 3.70 and 2 at 3.80 Å)", "Li3": "3 Sb (2 at 2.74 and 1 at 2.75 Å), 5 Li (1 at 2.84, 2 at 3.19 and 2 at 3.52 Å) and 3 Ba (1 at 3.76 and 2 at 3.84 Å) [1 more Li at 3.72 Å]", "Ba": "7 Sb at 3.58 to 3.71 Å and 8 Li at 3.62 to 3.84 Å", "Sb1": "7 Li (6 at 2.74 to 3.00 and 1 at 3.43 Å) and 3 Ba (2 at 3.65 and 1 at 3.71 Å)", "Sb2": "4 Li (1 at 2.75, 2 at 2.77 and 1 at 2.80 Å), 1 Sb at 2.84 Å and 4 Ba (2 at 3.58 and 2 at 3.67 Å)"}, "lowest_mixture_of_other_formulas": [{"formula": "Li4BaSb2", "space_group": "R-3m", "share_of_atoms": 0.583, "formation_energy_eV_per_atom": -0.921, "structure_is_from": "OQMD"}, {"formula": "Li2BaSb2", "space_group": "I4/mmm", "share_of_atoms": 0.417, "formation_energy_eV_per_atom": -0.953, "structure_is_from": "OQMD"}], "energy_above_that_mixture_meV_per_atom": 18}, "structure": {"cell": {"a": 16.964, "b": 4.766, "c": 8.394, "beta": 114.83}, "sites": [["Li", "4i", 0.0267, 0, 0.3551], ["Li", "4i", 0.3134, 0, 0.5418], ["Li", "4i", 0.3934, 0, 0.3054], ["Ba", "4i", 0.1496, 0, 0.0809], ["Sb", "4i", 0.1806, 0, 0.6693], ["Sb", "4i", 0.4799, 0, 0.8181]], "relaxed_in": "r²SCAN+rVV10", "before_relaxation": {"source": "a calculated one from the Alexandria database", "space_group": "C2/m", "cell": {"a": 17.063, "b": 4.793, "c": 8.453, "beta": 114.73}, "sites": [["Li", "4i", 0.0247, 0, 0.355], ["Li", "4i", 0.3126, 0, 0.5409], ["Li", "4i", 0.3964, 0, 0.3121], ["Ba", "4i", 0.15, 0, 0.0809], ["Sb", "4i", 0.1794, 0, 0.6674], ["Sb", "4i", 0.4786, 0, 0.816]]}}, "notes_on_the_results": {"notes": ["With a gap as narrow as this crystal's, r²SCAN+rVV10 can put the wrong valley lowest, as it does in Ge.", "The relaxed crystal is itself among the listed phases, one from Alexandria.", "No moments survive from a start with parallel spins.", "The band gap is indirect, from the zone-boundary point k = (1, 0, −0.5) to the zone-boundary point k = (0.5, 0.5, −0.5). The least direct gap lies at a point near k = (0.5, 0, −0.5). Here k is in the reciprocal axes of the conventional cell.", "In r²SCAN+rVV10, a gap as narrow as this crystal's is often half the real one, or less."], "on_the_method": {"known_error": "On compounds with a large volume per atom in our tests, it missed measured formation enthalpies by 0.06 eV per atom and volumes by 1.7% on average. Its competing phases and elements may have used any of our builds. Put on one zero, their energies agreed within 0.13 meV per atom in nine of ten, but about one magnetic run in fifty ended in another state."}}, "run_times": {"relaxation_and_ground_state": ["The learned potential PET-MAD, first guess at the structure, which DFT may not use (12 atoms): 11 s on 4 vCPUs (AMD EPYC).", "r²SCAN+rVV10 single point, 3 runs (12 atoms): from 5 s (48 k-points, light settings) to 14 s (36 k-points, spin-polarised) on 4 vCPUs (AMD EPYC), summing to 29 s.", "r²SCAN+rVV10 single point, 2 runs (12 atoms): 7 s (48 k-points, spin-polarised, light settings) and 8 s (135 k-points) on 16 vCPUs (AMD EPYC).", "r²SCAN+rVV10 relaxation (12 atoms, 60 k-points, 5 steps): 10 s on 16 vCPUs (AMD EPYC).", "r²SCAN+rVV10 single point with band energies, 2 runs (12 atoms, 80 k-points): 8 s (bands at 32 k-points) and 11 s (bands at 114 k-points) on 16 vCPUs (AMD EPYC).", "r²SCAN+rVV10+SOC single point with band energies (12 atoms, 48 k-points, bands at 14 k-points): 11 s on 16 vCPUs (Intel Xeon).", "Together these used 17 vCPU-minutes."]}}